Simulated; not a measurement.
{"formula": "Cu2MgSnSe4", "space_group": "I-4", "property": "point defect", "of": {"defect": "Mg on Cu's site", "site": ["Cu", "2c", 0, 0.5, 0.25]}, "method": {"name": "HSE06 supercell at one k-point, with the atoms held where r²SCAN left them after a search in PBEsol, and corrected for its size", "program": "VASP 6.6.1, with our DFT code for the band gap and the permittivities, and pydefect 0.10.1 for the correction", "known_error": "This sort of defect wasn't checked systematically, but donors' levels deeper than 0.1 eV were 0.3 eV from measured ones on average, and anion vacancies' 0.5 eV."}, "notes": ["Only the nearest neighbours are listed, so longer bonds may be left out.", "A shallow level's depth isn't the hybrid's own, since the model takes its mass and permittivity from the study in r²SCAN.", "The remaining notes are on the crystal's structure and ground state.", "r²SCAN puts Cu's and Ag's filled d levels too high, so such a compound's gap is typically 0.6 to 1.1 eV too narrow, and can close."], "caution": "Some of these results are doubtful; see the notes after them.", "structure": {"cell": {"a": 5.754, "c": 11.597}, "sites": [["Cu", "2a", 0, 0, 0], ["Cu", "2c", 0, 0.5, 0.25], ["Mg", "2b", 0, 0, 0.5], ["Sn", "2d", 0, 0.5, 0.75], ["Se", "8g", 0.2267, 0.25, 0.1239]], "relaxed_in": "r²SCAN", "starting_structure": "a calculated one from the Open Quantum Materials Database"}, "values": {"host_band_gap_eV": 0.97, "stable_charges": [1, 0], "transition_levels": [{"charges": "+1/0", "above_valence_band_eV": 0.96, "below_conduction_band_eV": 0.01, "kind": "shallow donor"}]}, "ground_state": {"method": "r²SCAN", "program": "our DFT code", "energy_above_hull_meV_per_atom": 21, "magnetic_order": "none"}, "notes_on_the_results": {"notes": ["Charges from +1 to −1 were calculated, in a supercell of 48 atoms whose images lie 10.8 Å apart. There, at one mean-value k-point, away from Γ, VASP relaxed eleven defect structures with PBEsol, and then, with r²SCAN, the best at each charge that the defect held. A relaxation stops, often at its first step in the second functional, once it is predicted to gain under 4 meV more in the first or 8 meV in the second, and that gain is counted. One that runs out of steps may have up to 50 meV left. The size correction (after Kumagai and Oba) uses a static permittivity of 12.0 to 12.1 by axis, from our DFT code's perturbation theory with r²SCAN. That functional gives this crystal a direct gap of only 0.27 eV, so the permittivity is a rough one, from a coarse k-mesh that avoids the points of high symmetry. Of two sites it is on the one that is lowest at a charge of +1, by 0.04 eV in PBEsol. Its other charges were started only there, and on another site its levels may differ.", "VASP then ran HSE06 on two of the defect's structures and on the perfect cell, with the atoms held. Those are the states that were stable in r²SCAN or might become so, and the hybrid hasn't tested any other charge. The valence-band top is the perfect cell's highest level, moved by r²SCAN's step from its k-point to the true top, and the gap of 1.0 eV is HSE06's by our DFT code. These values leave out spin–orbit coupling, which narrows the ground state's gap by 0.03 eV.", "As the Fermi level rises through the gap, the defect's charge goes from +1 to 0. (+1/0) is shallow: no deeper state of its electron was found, and a hydrogen-like model with a calculated band mass of 0.11 free-electron masses binds it by roughly 0.01 eV. No negative state was found to be stable in the gap.", "Counting from the valence-band top, the study from r²SCAN's energies, in the same gap, has (+1/0) shallow, about 0.01 eV from the conduction-band bottom by a hydrogen-like model.", "At a charge of +1, it has 4 Se at 2.55 Å, where Cu had 4 Se at 2.43 Å.", "In HSE06 some of the charge is in a band at a charge of 0, so that state is left out.", "At a charge of −1 the extra electrons spread widely from each of the search's usual starting structures that settled in PBEsol, whose conduction band lies too low. So four distorted starting structures were relaxed again at a k-point where that band lies 0.27 eV higher. None gave a settled structure with those electrons localised in the gap. A DX centre isn't ruled out.", "These further numbers aren't settled. A state at a charge of 0 isn't counted, since some of the charge is in a band. If it is counted, then by HSE06's own states, at +1 and 0, (+1/0) lies 0.59 eV inside the conduction band. The energy of so spread an electron depends on the cell. At its one k-point, the perfect crystal's lowest empty level lies 0.78 eV above the conduction-band bottom, and the electron gains up to 0.11 eV by exchange with itself."]}, "run_times": {"this_property": ["Our DFT code, r²SCAN single point (8 atoms, 4×4×4 k-mesh): 11 s on 4 vCPUs (AMD EPYC).", "Our DFT code, HSE06 single point with band energies, 2 runs (8 atoms, 75 k-points): 57 s (bands at 1 k-point) and 78 s (bands at 3 k-points) on 16 vCPUs (AMD EPYC).", "Our DFT code, HSE06 single point (8 atoms, 75 k-points): 39 s on 16 vCPUs (AMD EPYC).", "Our DFT code, r²SCAN single point with band energies (8 atoms, 5×5×5 k-mesh, bands at 4 k-points): 13 s on 4 vCPUs (AMD EPYC).", "Our DFT code, r²SCAN DFPT permittivity and Born charges with their ground state (8 atoms, 4×4×4 k-mesh): 3.1 min on 16 vCPUs (AMD EPYC).", "Our DFT code, r²SCAN DFPT Γ-point phonons with their ground state (8 atoms, 4×4×4 k-mesh): 12 min on 16 vCPUs (AMD EPYC).", "pydefect, finite-size charge corrections, 11 runs: 2 to 3 s each on 4 vCPUs, summing to 23 s.", "Its runs, timed or not, include those on the perfect crystal, and the semilocal search for the defect's structures."]}}